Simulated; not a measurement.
{"title": "Next cycle's ligand exchange, on α-cristobalite SiO₂(101) with 4.9 single silanols per nm²: first YCp₃ binds at O–H and loses Cp as CpH; then H₂O replaces the grafted group's Cp with OH, releasing CpH (twice); and in this step Hf(NMe₂)₄ binds at the grafted group's O–H and loses NMe₂ as HNMe₂", "sort": "next cycle's ligand exchange", "process": "Steps of this sort occur in a precursor's half-cycle of atomic layer deposition. These molecules and this surface are one of many combinations that were calculated for comparison, and need not be a working process.", "equation": "Y–O–H* + Hf(NMe₂)₄ → Y–O–Hf(NMe₂)₃* + HNMe₂", "notation": "A star marks what is bound to the surface. The atoms before a grafted atom count the surface's hydrogens that its ligands have taken, and it may be bonded to more. Cp is cyclopentadienyl and NMe₂ is dimethylamido.", "surface": "α-cristobalite SiO₂(101) with 4.9 single silanols per nm², carrying the product of O–H* + YCp₃ → O–Y(C₅H₅)₂* + CpH, and then of O–Y(C₅H₅)₂* + H₂O → O–Y(C₅H₅)(OH)* + CpH, and then of O–Y(C₅H₅)(OH)* + H₂O → O–Y(OH)₂* + CpH. As first prepared, its Y atom was bonded to three O and one OH of the face's own", "molecules": ["YCp₃, tris(cyclopentadienyl)yttrium", "H₂O, water", "Hf(NMe₂)₄, tetrakis(dimethylamido)hafnium (TDMAH)", "HNMe₂, dimethylamine"], "series": [{"series": "on α-cristobalite SiO₂(101) with 4.9 single silanols per nm²: first YCp₃ binds at O–H and loses Cp as CpH; then H₂O replaces the grafted group's Cp with OH, releasing CpH (twice); and in this step M(NMe₂)₄ binds at the grafted group's O–H and loses NMe₂ as HNMe₂", "what_changes": "the central atom M", "here": "Hf"}, {"series": "on α-cristobalite SiO₂(101) with 4.9 single silanols per nm²: first YCp₃ binds at O–H and loses Cp as CpH; then H₂O replaces the grafted group's Cp with OH, releasing CpH (twice); and in this step HfL₄ binds at the grafted group's O–H and loses L as HL", "what_changes": "the ligand L", "here": "NMe₂"}, {"series": "on α-cristobalite SiO₂(101) with 4.9 single silanols per nm², at a grafted M–OH: Hf(NMe₂)₄ binds at O–H and loses NMe₂ as HNMe₂", "what_changes": "the hydroxide or amide that is grafted beneath", "here": "Y(OH)₂"}], "method": {"slab": "The slab was cut from the bulk crystal, with two sheets of tetrahedra. Its lowest layers are held at the bulk's places, and their cut bonds are capped with H. Its top was annealed with the learned potential PET-MAD-S 1.6, and r²SCAN+rVV10 then chose among several forms. The cell has r²SCAN+rVV10's own lattice constants. For this record DFT relaxed all but the 40 held atoms of the slab's 116 (YSi₃₂H₁₇O₆₆), in a periodic cell of 12.86 by 12.86 Å at 99° (1.63 nm²) that is 27.5 Å high.", "dft": "Plane-wave PAW DFT in our DFT code, with a cutoff of 540 eV (around which the plane waves fade out), the Γ point alone, Gaussian smearing of 0.01 eV and a dipole correction. Each gas is one molecule in a box, at the same cutoff. Structures were converged on r²SCAN+rVV10's own forces, to 0.03 eV/Å unless a doubt says otherwise, by our optimiser, in which a learned potential only chooses the next point. Each energy is then a single point with a search for lower electronic states, magnetic ones included. The values in HSE06-D3(BJ), rev-vdW-DF2, RPBE and ωB97M-V are such single points on r²SCAN+rVV10's structures, and not those methods' own minima or saddles. RPBE has no dispersion term, so can put a state that dispersion binds, as it does a large adsorbed molecule, far too high.", "search": "Paths were searched with the potential PET-MAD (PET-MAD-S 1.6, learned from r²SCAN without spin), with D3(BJ) added. From 2 choices of reacting atoms it relaxed 288 poses with the bonds half made, tried to climb from 33 of them to saddles, and drove the bonds from 20 other starts, and found 29 paths, repeats included. A second learned potential made 180 further searches for saddles and relaxed 200 poses of the adsorbed gas. The path that is given began as the second potential's proposal. 8 of the lowest paths were then tried in DFT. The record gives one that runs downhill from the gas if there is one, and otherwise the lowest, preferring those without side reactions. Each saddle has a negative curvature in DFT, and was followed down on both sides. A lower path, or another reaction altogether, may exist. Any barrier between the gas and the path's start wasn't searched for in DFT.", "zero_point_terms": "They are harmonic, from the vibrations of 18 atoms at and around the reacting bonds, with all the others held. Each is for r²SCAN+rVV10's own states, and needn't suit a method whose value is between others. None is given for a value whose free molecule isn't wholly among those atoms.", "warnings": "The optimiser's points go through the program's interface for dynamics, which can warn of a trajectory's energy whenever the search jumps to an unrelated structure. A real change of electronic state at a given structure shows against its single point, and is then listed as a doubt."}, "known_errors": ["This sort of step missed our check against measurements. Against 4 measured apparent activation energies, of silanes with silica's OH and of water with Al–CH₃, with zero-point terms added, r²SCAN+rVV10 was off by 0.27 eV on average (31% of their mean size), and too low in 2. On the same structures the error was 0.26 eV (30%) in HSE06-D3(BJ), 0.28 eV (33%) in rev-vdW-DF2, 0.48 eV (56%) in RPBE. Of 5 differences over 0.3 eV between those cases, r²SCAN+rVV10 had the right sign in 3, and was off by 0.45 eV (55%) on average. One reference was measured in supercritical CO₂, and one is our slope through two measured rates. No barrier of a metal precursor, or on a nitride, was checked. As a rough test of energies, one molecule's ligand exchanges in r²SCAN+rVV10 released this share of a whole cycle's measured heat, which includes the film's condensation: 72% for Al₂O₃.", "In 97 random steps of this kind, searched with one potential, a second search with twice the tries found a path more than 0.1 eV lower, or one with no barrier, in 16, where barriers averaged 0.9 eV. Three slower ones hadn't ended, and neither search can find a mechanism that wasn't among its routes.", "On our structures, mostly of non-metals, VASP's single points repeated 133 of r²SCAN+rVV10's barriers to 0.008 eV on average (1% of their mean size), and 159 reaction energies to 0.012 eV (1%). A finer k-mesh moved such values by under 0.01 eV on average (under 1%), and by 0.17 eV at most.", "Energies are electronic ones, extrapolated to no smearing, with no zero-point, thermal or entropy terms and no spin–orbit coupling. They hold for this slab and coverage, and the slab's size wasn't varied for this case."], "doubts": ["Some of these results are doubtful; see the notes after them."], "reacting_bonds": {"site_and_mechanism": "at an OH bonded to one Y, with that group's own hydrogen", "bonds_to_form": ["H116–N128", "Hf117–O114"], "bonds_to_break": ["O114–H116"], "bonds_free_to_break_or_stay": ["Hf117–N128"]}, "outcome": "One saddle was found on the path.", "values": [{"quantity": "barrier", "definition": "The energy of the saddle less that of the path's start.", "eV": {"r²SCAN+rVV10": 0.23, "HSE06-D3(BJ)": 0.25, "rev-vdW-DF2": 0.19, "RPBE": 0.27, "ωB97M-V": 0.35}, "agreement": "The slab's 4 methods with dispersion span 0.16 eV, or 70% of r²SCAN+rVV10's value.", "zero_point_term_to_add_eV": {"r²SCAN+rVV10": -0.08}}, {"quantity": "saddle's energy from the gas", "definition": "The energy of the saddle less that of the reactants apart. It's negative where the saddle lies below the gas's level.", "eV": {"r²SCAN+rVV10": -1.51, "HSE06-D3(BJ)": -1.42, "rev-vdW-DF2": -1.23, "RPBE": 0.32, "ωB97M-V": -1.49}, "agreement": "The slab's 4 methods with dispersion agree on the sign, and span 0.28 eV, or 19% of r²SCAN+rVV10's value. RPBE, without dispersion, has the opposite sign to r²SCAN+rVV10."}, {"quantity": "reverse barrier", "definition": "The energy of the saddle less that of the path's end.", "eV": {"r²SCAN+rVV10": 0.97, "HSE06-D3(BJ)": 0.92, "rev-vdW-DF2": 0.92, "RPBE": 0.76, "ωB97M-V": 1.03}, "agreement": "The slab's 4 methods with dispersion span 0.11 eV, or 11% of r²SCAN+rVV10's value.", "zero_point_term_to_add_eV": {"r²SCAN+rVV10": -0.19}}, {"quantity": "largest rise", "definition": "Each method's own largest rise from one state to a later one, between the reactants and the products, among the states that it calculated. In r²SCAN+rVV10 it's from the path's start to the saddle.", "eV": {"r²SCAN+rVV10": 0.23, "HSE06-D3(BJ)": 0.25, "rev-vdW-DF2": 0.19, "RPBE": 0.32, "ωB97M-V": 0.35}, "agreement": "The slab's 4 methods with dispersion span 0.16 eV, or 70% of r²SCAN+rVV10's value.", "zero_point_term_to_add_eV": {"r²SCAN+rVV10": -0.08}}, {"quantity": "adsorption energy", "definition": "The energy of the path's start less that of the reactants apart. It's negative where the gas binds, before it reacts. Only places near the reacting sites were searched.", "eV": {"r²SCAN+rVV10": -1.74, "HSE06-D3(BJ)": -1.67, "rev-vdW-DF2": -1.43, "RPBE": 0.05, "ωB97M-V": -1.84}, "agreement": "The slab's 4 methods with dispersion agree on the sign, and span 0.41 eV, or 24% of r²SCAN+rVV10's value. RPBE, without dispersion, has the opposite sign to r²SCAN+rVV10."}, {"quantity": "reaction energy, with further reactions", "definition": "The energy of the products apart less that of the reactants apart. It's negative where the step releases energy. The surface after was relaxed from this path's end, and may not be in its lowest form. It isn't that of the equation as written, since other bonds have changed too (in the surface after the step, H115–N119 formed).", "eV": {"r²SCAN+rVV10": -2.99, "HSE06-D3(BJ)": -2.97, "rev-vdW-DF2": -2.72, "RPBE": -1.7, "ωB97M-V": -3.02}, "agreement": "The slab's 4 methods with dispersion agree on the sign, and span 0.30 eV, or 10% of r²SCAN+rVV10's value. RPBE, without dispersion, has the same sign as r²SCAN+rVV10."}, {"quantity": "reaction energy to the lowest product found", "definition": "The same equation's energy, to the lowest product of a separate search over sites and conformers, which a learned potential proposed and DFT relaxed. No path to that product was calculated. This case's series take this value. Its route or site, before it relaxed: at an OH on Y, with the proton of a neighbour, an OH bonded to one Si and one Y, with the protons on and beside the graft free to move. In it O104 is bonded to Si81 and Y110; O111 is bonded to H112, H113 and Y110; H112 is bonded to O111; H113 is bonded to O111; O114 is bonded to H116, Hf117 and Y110; H116 is bonded to O114; Hf117 is bonded to N137, N146, O114, N119, O105 and C138.", "eV": {"r²SCAN+rVV10": -2.18, "HSE06-D3(BJ)": -2.11, "rev-vdW-DF2": -1.88, "RPBE": -0.67, "ωB97M-V": -2.16}, "agreement": "The slab's 4 methods with dispersion agree on the sign, and span 0.30 eV, or 14% of r²SCAN+rVV10's value. RPBE, without dispersion, has the same sign as r²SCAN+rVV10."}, {"quantity": "reaction energy before anything leaves", "definition": "The energy of the path's end less that of the reactants apart.", "eV": {"r²SCAN+rVV10": -2.47, "HSE06-D3(BJ)": -2.34, "rev-vdW-DF2": -2.15, "RPBE": -0.44, "ωB97M-V": -2.53}, "agreement": "The slab's 4 methods with dispersion agree on the sign, and span 0.38 eV, or 15% of r²SCAN+rVV10's value. RPBE, without dispersion, has the same sign as r²SCAN+rVV10."}, {"quantity": "desorption energy of what leaves, with further reactions", "definition": "The energy of the products apart less that of the path's end. It includes the surface's relaxation afterwards, and no barrier to it was searched for. It isn't that of the equation as written, since other bonds have changed too (in the surface after the step, H115–N119 formed).", "eV": {"r²SCAN+rVV10": -0.52, "HSE06-D3(BJ)": -0.63, "rev-vdW-DF2": -0.57, "RPBE": -1.27, "ωB97M-V": -0.5}, "agreement": "The slab's 4 methods with dispersion agree on the sign, and span 0.13 eV, or 25% of r²SCAN+rVV10's value. RPBE, without dispersion, has the same sign as r²SCAN+rVV10.", "zero_point_term_to_add_eV": {"r²SCAN+rVV10": -0.01}}], "rate_constants": {"about": "log₁₀ of rates in s⁻¹ over one saddle at one site, by harmonic transition-state theory. Each takes its method's energies, and r²SCAN+rVV10's quantum vibrations of the atoms that the zero-point terms cover, with those under 50 cm⁻¹ raised to that. The spread is that of the methods with dispersion. It isn't the whole error, since tunnelling, other paths, anharmonic motion and the other atoms' entropy are left out. None is given where a barrier is too low for the theory, or from a molecule that the method binds by under 3kT. They haven't been checked against measurements, and aren't rates of growth or etching.", "tables": [{"of": "From the path's start over the saddle. The molecule can desorb instead, so this doesn't rank gases by how readily they react.", "rates": [{"celsius": 100, "log10_per_second": {"r²SCAN+rVV10": 10.5, "HSE06-D3(BJ)": 10.3, "rev-vdW-DF2": 11.1, "RPBE": null, "ωB97M-V": 9.0}, "spread_in_decades": 2.1}, {"celsius": 200, "log10_per_second": {"r²SCAN+rVV10": 11.0, "HSE06-D3(BJ)": 10.8, "rev-vdW-DF2": 11.4, "RPBE": null, "ωB97M-V": 9.8}, "spread_in_decades": 1.6}, {"celsius": 300, "log10_per_second": {"r²SCAN+rVV10": 11.3, "HSE06-D3(BJ)": 11.1, "rev-vdW-DF2": 11.6, "RPBE": null, "ωB97M-V": 10.3}, "spread_in_decades": 1.3}, {"celsius": 400, "log10_per_second": {"r²SCAN+rVV10": 11.4, "HSE06-D3(BJ)": 11.3, "rev-vdW-DF2": 11.7, "RPBE": null, "ωB97M-V": 10.6}, "spread_in_decades": 1.1}]}]}, "notes": ["The search met a form of the surface 0.07 eV below the one that it began from, and energies count from the lower. A state that doesn't share that form may be too high by about as much.", "In the search for the lowest product the protons around the graft could move. So its bridging O usually keeps an H, with a neighbouring group having lost one instead, and the graft can gain a further bond to the surface. The equation shows neither."], "states": {"about": "All of these are r²SCAN+rVV10's, unless a key names another method. An atom's number is its place in the cell, and a bonded neighbour is any atom within about 1.3 times the sum of the covalent radii, which at a saddle can be a mere contact. Energies count from the surface before the step, with any arriving gas far away. An imaginary wavenumber is from DFT's curvature along a direction that the optimiser's model gave, so its size is a lower limit. Stiff vibrations are the harmonic ones above 1300 cm⁻¹, of the atoms around the reacting bonds alone. A slab's gap and edges are those of the whole thin slab at its k-points, surface states and underside included, so they aren't the material's own. Where a molecule has no bound empty level, its LUMO is a state of its box. The dipole is the whole cell's, and is positive where its positive end is on top.", "in_order": [{"state": "the surface before the step", "is": "a minimum", "lengths_Å": {"O114–H116": 0.95}, "stiff_vibrations_per_cm": [3870, 3955], "bonded_neighbours_Å": {"O114": "H116 0.95, Y110 2.03", "H116": "O114 0.95"}, "bader_charges_e": {"O114": -1.33, "H116": 0.58}, "gap_eV": {"r²SCAN+rVV10": 5.23, "HSE06-D3(BJ)": 6.23}, "band_edges_from_the_vacuum_eV": {"r²SCAN+rVV10": {"highest_filled": -6.71, "lowest_empty": -1.48}, "HSE06-D3(BJ)": {"highest_filled": -7.6, "lowest_empty": -1.37}}, "dipole_e_Å": 0.13}, {"state": "the arriving gas", "is": "a molecule of HfC₈H₂₄N₄", "lengths_Å": {"Hf117–N128": 2.04}, "bonded_neighbours_Å": {"Hf117": "N119 2.03, N137 2.03, N146 2.04, N128 2.04", "N128": "C127 1.44, C129 1.45, Hf117 2.04"}, "bader_charges_e": {"Hf117": 2.4, "N128": -1.27}, "homo_lumo_gap_eV": {"r²SCAN+rVV10": 4.44, "HSE06-D3(BJ)": 4.79}}, {"state": "the path's start", "is": "a minimum", "energy_eV": -1.74, "lengths_Å": {"H116–N128": 2.51, "Hf117–O114": 2.15, "O114–H116": 0.96, "Hf117–N128": 2.1}, "bonded_neighbours_Å": {"O114": "H116 0.96, Hf117 2.15, Y110 2.22", "H116": "O114 0.96", "Hf117": "N137 2.02, N119 2.05, N128 2.10, N146 2.33, O114 2.15", "N128": "C127 1.44, C129 1.44, Hf117 2.10"}, "bader_charges_e": {"O114": -1.31, "H116": 0.59, "Hf117": 2.49, "N128": -1.25, "sum over the atoms from the gas": 0.0}, "gap_eV": {"r²SCAN+rVV10": 2.71, "HSE06-D3(BJ)": 3.45}, "dipole_e_Å": 0.12, "other_bonds_since_the_reactants": "Y110–C145 and Y110–N146 formed"}, {"state": "the saddle", "is": "a saddle", "energy_eV": -1.51, "lengths_Å": {"H116–N128": 1.43, "Hf117–O114": 2.09, "O114–H116": 1.12, "Hf117–N128": 2.25}, "angles_deg": {"O114–H116–N128": 143, "Hf117–N128–H116": 69, "H116–O114–Hf117": 80, "N128–Hf117–O114": 68}, "imaginary_wavenumber_per_cm": 687, "bonded_neighbours_Å": {"O114": "H116 1.12, Hf117 2.09, Y110 2.16", "H116": "O114 1.12, Hf117 2.20", "Hf117": "N137 2.02, N119 2.04, N146 2.24, N128 2.25, O114 2.09, H116 2.20, C118 2.80", "N128": "C127 1.45, C129 1.45, Hf117 2.25"}, "bader_charges_e": {"O114": -1.34, "H116": 0.57, "Hf117": 2.49, "N128": -1.24}, "gap_eV": {"r²SCAN+rVV10": 3.41, "HSE06-D3(BJ)": 4.17}, "dipole_e_Å": 0.37, "other_bonds_since_the_reactants": "Y110–C145 and Y110–N146 formed"}, {"state": "the path's end", "is": "a minimum", "energy_eV": -2.47, "lengths_Å": {"H116–N128": 1.02, "Hf117–O114": 1.92, "O114–H116": 2.7, "Hf117–N128": 2.43}, "bonded_neighbours_Å": {"O114": "Hf117 1.92, Y110 2.12", "H116": "N128 1.02", "Hf117": "O114 1.92, N137 2.05, N119 2.07, N146 2.20, N128 2.43", "N128": "H116 1.02, C127 1.47, C129 1.47, Hf117 2.43"}, "bader_charges_e": {"O114": -1.3, "H116": 0.37, "Hf117": 2.47, "N128": -1.09}, "gap_eV": {"r²SCAN+rVV10": 3.4, "HSE06-D3(BJ)": 4.11}, "dipole_e_Å": 0.57, "other_bonds_since_the_reactants": "Y110–C145 and Y110–N146 formed"}, {"state": "the surface after the step", "is": "a minimum", "lengths_Å": {"Hf117–O114": 1.88}, "stiff_vibrations_per_cm": [1439, 3413], "bonded_neighbours_Å": {"O114": "Hf117 1.88, Y110 2.19", "Hf117": "O114 1.88, O104 2.02, N137 2.05, N146 2.19, N119 2.36"}, "bader_charges_e": {"O114": -1.28, "Hf117": 2.52}, "gap_eV": {"r²SCAN+rVV10": 3.61, "HSE06-D3(BJ)": 4.24}, "band_edges_from_the_vacuum_eV": {"r²SCAN+rVV10": {"highest_filled": -4.63, "lowest_empty": -1.02}, "HSE06-D3(BJ)": {"highest_filled": -5.27, "lowest_empty": -1.02}}, "dipole_e_Å": 0.81, "other_bonds_since_the_reactants": "O104–Hf117, Y110–C145, Y110–N146 and H115–N119 formed, and O104–Y110 and O104–H115 parted"}, {"state": "the leaving gas", "is": "a molecule of C₂H₇N", "lengths_Å": {"H116–N128": 1.01}, "bonded_neighbours_Å": {"H116": "N128 1.01", "N128": "H116 1.01, C129 1.45, C127 1.45"}, "bader_charges_e": {"H116": 0.34, "N128": -1.03}, "homo_lumo_gap_eV": {"r²SCAN+rVV10": 5.15, "HSE06-D3(BJ)": 5.6}}]}, "structures": {"about": "Positions in Å of the reacting groups and the atoms that hold them, with the vacuum along +z. The slab is periodic in its plane, so two bonded atoms may be printed a cell apart. The minima and saddles are r²SCAN+rVV10's.", "the path's start": "Y110 2.35 12.86 14.94; O114 2.90 11.73 16.77; H116 2.59 10.94 17.20; Hf117 4.79 12.35 17.57; C118 7.60 11.98 18.11; N119 6.76 12.42 17.00; C120 7.56 12.52 15.80; H121 8.06 11.00 17.91; H122 8.42 12.70 18.30; H123 7.03 11.90 19.04; H124 8.34 13.29 15.89; H125 6.95 12.77 14.94; H126 8.08 11.57 15.58; C127 5.11 9.99 19.67; N128 4.76 10.39 18.33; C129 4.67 9.24 17.46; H130 6.09 9.47 19.71; H131 5.17 10.86 20.33; H132 4.37 9.29 20.10; H133 4.40 9.54 16.44; H134 3.91 8.51 17.80; H135 5.62 8.69 17.40; C136 3.45 13.30 20.06; N137 4.68 13.38 19.30; C138 5.63 14.28 19.90; H139 2.75 12.61 19.59; H140 2.95 14.27 20.15; H141 3.63 12.93 21.08; H142 6.53 14.35 19.28; H143 5.22 15.30 20.00; H144 5.93 13.95 20.90; C145 3.08 14.85 16.89; N146 4.05 14.03 16.14; C147 5.04 14.94 15.57; H148 2.26 14.24 17.29; H149 3.54 15.34 17.76; H150 2.64 15.63 16.25; H151 5.76 14.40 14.96; H152 4.56 15.70 14.94; H153 5.60 15.48 16.35", "the saddle": "Y110 2.33 12.83 14.98; O114 2.90 11.83 16.81; H116 3.25 10.93 17.38; Hf117 4.75 12.54 17.48; C118 7.39 11.89 18.16; N119 6.70 12.33 16.95; C120 7.57 12.23 15.81; H121 7.79 10.87 18.04; H122 8.22 12.56 18.43; H123 6.70 11.85 19.02; H124 8.47 12.86 15.93; H125 7.07 12.56 14.90; H126 7.92 11.20 15.65; C127 4.23 10.02 19.48; N128 4.38 10.40 18.09; C129 5.05 9.36 17.33; H130 5.20 9.90 19.98; H131 3.66 10.78 20.03; H132 3.70 9.06 19.58; H133 5.11 9.64 16.27; H134 4.51 8.41 17.39; H135 6.08 9.18 17.68; C136 3.27 13.61 19.88; N137 4.57 13.52 19.24; C138 5.58 14.22 20.00; H139 2.51 13.08 19.30; H140 2.94 14.66 19.98; H141 3.28 13.18 20.89; H142 6.54 14.19 19.48; H143 5.31 15.28 20.14; H144 5.72 13.78 21.00; C145 3.12 15.05 16.73; N146 4.08 14.15 16.07; C147 5.13 14.98 15.46; H148 2.27 14.50 17.14; H149 3.58 15.59 17.58; H150 2.73 15.80 16.02; H151 5.88 14.36 14.98; H152 4.70 15.65 14.70; H153 5.64 15.61 16.20", "the path's end": "Y110 2.38 12.80 15.02; O114 3.16 11.82 16.73; H116 4.36 10.34 18.64; Hf117 4.84 12.62 17.21; C118 7.49 13.69 16.82; N119 6.76 12.49 16.45; C120 7.57 11.64 15.61; H121 8.36 13.48 17.46; H122 7.85 14.24 15.93; H123 6.84 14.39 17.37; H124 7.91 12.17 14.70; H125 7.01 10.76 15.29; H126 8.47 11.29 16.13; C127 6.39 10.17 18.85; N128 5.18 10.36 18.04; C129 5.01 9.30 17.04; H130 7.26 10.29 18.20; H131 6.43 10.94 19.62; H132 6.42 9.18 19.31; H133 4.09 9.47 16.49; H134 4.98 8.30 17.50; H135 5.86 9.32 16.36; C136 3.45 13.37 19.83; N137 4.72 13.31 19.14; C138 5.79 13.78 20.00; H139 2.65 12.97 19.20; H140 3.18 14.40 20.10; H141 3.46 12.78 20.76; H142 6.76 13.68 19.51; H143 5.66 14.84 20.26; H144 5.83 13.22 20.94; C145 3.12 15.11 16.75; N146 4.10 14.31 16.01; C147 4.98 15.22 15.28; H148 2.36 14.48 17.22; H149 3.58 15.69 17.57; H150 2.60 15.82 16.09; H151 5.75 14.66 14.75; H152 4.42 15.82 14.56; H153 5.49 15.93 15.95"}, "notes_on_the_results": {"doubts": ["On the prepared surface one OH had gained or lost an atom, which the equations don't show.", "What leaves is still bonded at the path's end (Hf117–N128), yet its leaving costs little or nothing. The surface's rearrangement afterwards probably hides that cost, so the desorption energy and the largest rise may be far too low.", "By the surface after the step, H115–N119 formed, and O104–H115 parted too. The equation doesn't show that, and the energies include it.", "Another proposed path, which might be lower, came to nothing in DFT. It reacted in another way first.", "One of the potential's lowest adsorbed complexes reacted as DFT relaxed it, by this step or another, so there may be a way with no barrier, or a deeper well before the saddle."]}, "run_times": ["search for the lowest product with the learned potential PET-MAD and D3(BJ), 4 runs (127 to 153 atoms): 421 to 797 s each on 16 vCPUs (AMD EPYC, Intel Xeon).", "first guesses at the step's saddles with the learned potential PET-MAD and D3(BJ), 4 runs (127 to 153 atoms): 330 to 777 s each on 16 vCPUs (AMD EPYC, Intel Xeon).", "relaxations with a learned potential, and not DFT, 5 runs (116 to 153 atoms): 37 to 116 s each on one shared H100.", "checks of the proposed structures with the learned potential PET-MAD and D3(BJ), 5 runs (127 to 153 atoms): 45 to 1,344 s each on 8 vCPUs (AMD EPYC).", "r²SCAN+rVV10 relaxation in our DFT code, with the learned potential PET-MAD choosing the steps, 27 runs (112 to 153 atoms): 32 to 1,196 s each on 16 vCPUs (AMD EPYC, Intel Xeon).", "r²SCAN+rVV10 single point in our DFT code, with a search for lower electronic states, 30 runs (112 to 153 atoms): 43 to 517 s each on 16 vCPUs (AMD EPYC, Intel Xeon, Intel Xeon 6975P-C).", "r²SCAN+rVV10 relaxation of a molecule in our DFT code, with the learned potential PET-MAD choosing the steps, 2 runs (31 to 37 atoms): 23 to 97 s each on 16 vCPUs (AMD EPYC).", "r²SCAN+rVV10 single point of a molecule in our DFT code, with a search for lower electronic states, 2 runs (31 to 37 atoms): 37 to 53 s each on 16 vCPUs (AMD EPYC).", "r²SCAN+rVV10 relaxation of a molecule in our DFT code, with the learned potential PET-MAD choosing the steps, 3 runs (3 to 10 atoms): 12 to 296 s each on 8 vCPUs (AMD EPYC, Intel Xeon).", "r²SCAN+rVV10 single point of a molecule in our DFT code, with a search for lower electronic states, 3 runs (3 to 10 atoms): 15 to 205 s each on 8 vCPUs (AMD EPYC, Intel Xeon).", "search for the step's paths with the learned potential PET-MAD and D3(BJ) (153 atoms): 4,394 s on 16 vCPUs (AMD EPYC).", "searches for saddles and their ends with a learned potential, and not DFT, 3 runs (153 atoms): 53 to 188 s each on one shared H100.", "turning groups about their bonds, with no energies: 2 s on 4 vCPUs (Intel Xeon).", "r²SCAN+rVV10 search for saddles and their ends in our DFT code, with the learned potential PET-MAD choosing the steps (153 atoms): 2,024 s on 16 vCPUs (AMD EPYC).", "relaxations with the learned potential PET-MAD and D3(BJ), 2 runs (143 atoms): 50 to 298 s each on 16 vCPUs (AMD EPYC).", "rev-vdW-DF2 single point in our DFT code, with a search for lower electronic states, 2 runs (116 to 143 atoms): 50 to 205 s each on 16 vCPUs (AMD EPYC, Intel Xeon).", "RPBE single point in our DFT code, with a search for lower electronic states, 2 runs (116 to 143 atoms): 56 to 82 s each on 16 vCPUs (AMD EPYC 9755, Intel Xeon).", "HSE06-D3(BJ) single point in our DFT code, with a search for lower electronic states (143 atoms): 16 s on one H100.", "ωB97M-V single point in our DFT code, with a search for lower electronic states (143 atoms): 61 s on one H100.", "rev-vdW-DF2 single point of a molecule in our DFT code, with a search for lower electronic states (37 atoms): 39 s on 16 vCPUs (AMD EPYC).", "RPBE single point of a molecule in our DFT code, with a search for lower electronic states (37 atoms): 22 s on 16 vCPUs (AMD EPYC).", "HSE06-D3(BJ) single point of a molecule in our DFT code, with a search for lower electronic states (37 atoms): 14 s on one H200.", "ωB97M-V single point of a molecule in our DFT code, with a search for lower electronic states (37 atoms): 29 s on one H200.", "rev-vdW-DF2 single point of a molecule in our DFT code, with a search for lower electronic states (10 atoms): 20 s on 8 vCPUs (AMD EPYC).", "RPBE single point of a molecule in our DFT code, with a search for lower electronic states (10 atoms): 13 s on 8 vCPUs (AMD EPYC).", "HSE06-D3(BJ) single point of a molecule in our DFT code, with a search for lower electronic states (10 atoms): 24 s on 8 vCPUs (AMD EPYC).", "ωB97M-V single point of a molecule in our DFT code, with a search for lower electronic states (10 atoms): 57 s on 8 vCPUs (AMD EPYC).", "HSE06-D3(BJ) single point in our DFT code, with a search for lower electronic states (116 atoms): 303 s on 16 vCPUs (Intel Xeon).", "ωB97M-V single point in our DFT code, with a search for lower electronic states (116 atoms): 1,342 s on 16 vCPUs (Intel Xeon).", "rev-vdW-DF2 single points on 4 structures in our DFT code, with a search for lower electronic states (153 atoms): 698 s on 16 vCPUs (Intel Xeon).", "RPBE single points on 4 structures in our DFT code, with a search for lower electronic states (153 atoms): 474 s on 16 vCPUs (Intel Xeon).", "HSE06-D3(BJ) single points on 4 structures in our DFT code, with a search for lower electronic states (153 atoms): 1,428 s on 16 vCPUs (AMD EPYC).", "a run of our DFT code that needed more memory (143 atoms): 2,025 s on 16 vCPUs (AMD EPYC 9755).", "ωB97M-V single points on 4 structures in our DFT code, with a search for lower electronic states (153 atoms): 4,935 s on 32 vCPUs (AMD EPYC 9755).", "r²SCAN+rVV10 force constants by finite differences in our DFT code, 6 runs (37 to 153 atoms): 751 to 2,414 s each on 16 vCPUs (AMD EPYC, Intel Xeon).", "r²SCAN+rVV10 force constants by finite differences in our DFT code (10 atoms): 162 s on 8 vCPUs (AMD EPYC)."]}